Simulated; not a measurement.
{"formula": "Sr2N2F", "space_group": "C2/c", "property": "magnetic moments under pressure", "method": {"name": "r²SCAN, from cells of slightly less and more volume with the shape and atoms relaxed, at 0 K", "program": "dft", "known_error": "In our tests of r²SCAN on three strongly magnetic metals, the net moment's fall with pressure was within 12% of the measured one in two of them, but three times too small in YFe₂, and in 29 crystals whose d ln m/d ln V was 1 or more, another meta-GGA found no magnetic order in half, and typically differed by a factor of two in the rest."}, "caution": "The crystal's structure or ground state is in some doubt; see the notes after the results.", "structure": {"cell": {"a": 13.336, "b": 4.326, "c": 6.515, "beta": 107.26}, "sites": [["Sr", "8f", 0.1382, 0.1759, 0.1104], ["N", "8f", 0.2212, 0.3675, 0.5162], ["F", "4e", 0, 0.9206, 0.25]], "relaxed_in": "r²SCAN", "starting_structure": "a calculated one from the Alexandria database"}, "values": {"log_moment_slope_with_log_volume": 0.26, "hydrostatic_bulk_modulus_GPa": 54.9}, "ground_state": {"method": "r²SCAN", "program": "dft", "energy_above_hull_meV_per_atom": 76, "magnetic_order": "antiferromagnetic"}, "notes_on_the_results": {"notes": ["With 2% less and more volume (steps of 0.02 in ln V), and the shape and atoms relaxed, in the same magnetic order, the pressure changes by +1.11 and −1.08 GPa, which is a bulk modulus of 54.9 GPa. Each 1% of volume changes a by 0.44%, b by 0.38% and c by 0.25%, and the angles too.", "The integral of the spin density's size, which is 0.16 μB per atom, changes by −0.72% when squeezed and by +0.32% when stretched, so d ln m/d ln V is 0.26.", "The remaining notes are on the crystal's structure and ground state.", "DFT often gives a metal weak moments that the real one lacks, so this one's may not be real.", "The ground state's bands, in r²SCAN, touch or overlap only slightly, and that functional can close a real gap."]}, "run_times": {"this_property": ["r²SCAN relaxation in a fixed cell, 9 runs (10 atoms, 576 k-points, spin-polarised): from 43 s (2 steps) to 81 s (4 steps) on 16 vCPUs (AMD EPYC), summing to 8.8 min."]}}